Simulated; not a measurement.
{"formula": "Ag2TiF7", "space_group": "C2/c", "property": "Bader charges", "method": {"name": "r²SCAN, with Bader's analysis of the density", "program": "our DFT code", "known_error": "In our tests on over 100 crystals, our DFT code's and VASP's mean charges of an element differed by 0.01 e in the median, and by about 0.3 e at most, in perchlorates, where our DFT code's match a calculation with all the electrons."}, "notes": ["Sites are numbered by element in the order of the structure's list, and are given only where an element's atoms differ by 0.05 e or more.", "A Bader charge is not an oxidation state: in a salt it's usually smaller, and in an alloy it also counts how the atoms share the space.", "Our own script averages the atoms' charges, and gives any maximum of the density on a bond between two like atoms of a non-metal or metalloid to those atoms.", "The remaining notes are on the crystal's structure and ground state.", "r²SCAN can choose the wrong magnetic order, or give one to a crystal that really has none."], "caution": "The crystal's structure or ground state is in some doubt; see the notes after the results.", "values": {"mean_charges_e": {"Ag": 1.11, "Ti": 2.52, "F": -0.68}, "charges_of_unlike_sites_e": {"F1": -0.64, "F2": -0.68, "F3": -0.69, "F4": -0.68}, "mean_basin_volumes_Å3": {"Ag": 17.0, "Ti": 6.8, "F": 12.5}}, "structure": {"cell": {"a": 11.533, "b": 6.445, "c": 9.754, "beta": 134.93}, "sites": [["Ag", "8f", 0.1551, 0.1816, 0.2146], ["Ti", "4e", 0, 0.6255, 0.25], ["F", "4e", 0, 0.2785, 0.25], ["F", "8f", 0.1224, 0.4496, 1.0074], ["F", "8f", 0.0481, 0.1473, 0.672], ["F", "8f", 0.2034, 0.467, 0.8342]], "relaxed_in": "r²SCAN", "starting_structure": "a calculated one from the Alexandria database"}, "ground_state": {"method": "r²SCAN", "program": "our DFT code", "energy_above_hull_meV_per_atom": 33, "magnetic_order": "antiferromagnetic", "kind_of_order_is_decided_in_this_method": false}, "notes_on_the_results": {"notes": ["The remaining notes are on the crystal's structure and ground state.", "The crystal's relaxation moved far from the starting structure.", "The magnetic order is undecided, since the lowest states are too close to rank with confidence.", "The gap depends on the order: in r²SCAN and on the same k-points, another state, with a net moment of 1.0 μB per formula unit, has a gap that is 0.11 eV narrower.", "Without a U, the gap in r²SCAN of a compound with moments on an open d shell can be several times too narrow."]}, "run_times": {"this_property": ["Our DFT code, r²SCAN single point with Bader charges (20 atoms, 180 k-points, spin-polarised): 71 s on 16 vCPUs (AMD EPYC)."]}}